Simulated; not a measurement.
{"formula": "CsGdTe4", "space_group": "P4/nbm", "property": "magnetic ordering temperature, exchange couplings and magnons", "method": {"name": "r²SCAN+rVV10 fit to collinear orders' energies, with a classical Monte Carlo", "program": "The DFT code and UppASD 6.0.2", "known_error": "Our tests had too few crystals with such spins to give its error."}, "notes": ["The couplings are from the energies of collinear orders, with the relaxed crystal held. 11 runs were made, in cells of up to 24 atoms. The k-meshes have 27 to 75 points.", "The Curie–Weiss temperature is much rougher than an ordering temperature, and can have the wrong sign where couplings compete.", "A coupling's neighbours are the number of such pairs that an atom of its first site has, on average.", "With the same couplings, quantum spins S would have mean-field and Curie–Weiss temperatures (S + 1)/S times as large as these classical ones.", "The model leaves out the spins' dipolar energy, which matters where they order at a few kelvin.", "The values leave out spin–orbit coupling.", "The remaining notes are on the crystal's structure and ground state.", "r²SCAN+rVV10 can choose the wrong magnetic order, or give one to a crystal that really has none."], "caution": "Some of these results are doubtful; see the notes after them.", "structure": {"origin_choice": 2, "cell": {"a": 6.879, "c": 9.424}, "sites": [["Cs", "2a", 0.25, 0.25, 0], ["Gd", "2b", 0.25, 0.25, 0.5], ["Te", "8m", 0.1061, 0.8939, 0.3048]], "relaxed_in": "r²SCAN+rVV10", "starting_structure": "a measured one from the Crystallography Open Database"}, "values": {"neel_temperature_K": 2.8, "mean_field_temperature_K": 7.2, "curie_weiss_temperature_K": -16, "model_keeps_the_order": true, "magnon_bandwidth_meV": 0.85, "fastest_magnon_speed_km_per_s": 0.62, "mean_spins_with_what_they_induce_μB": {"Gd": 7.0}, "chief_couplings": [{"pair": "Gd–Gd", "distance_Å": 4.86, "neighbours": 4, "spins": "half opposed", "J_meV": -0.55}, {"pair": "Gd–Gd", "distance_Å": 6.88, "neighbours": 4, "spins": "opposed", "J_meV": -0.47}]}, "ground_state": {"method": "r²SCAN+rVV10", "program": "dft", "energy_above_hull_meV_per_atom": 0, "magnetic_order": "antiferromagnetic"}, "notes_on_the_results": {"notes": ["They are fitted to E = −Σ J e·e over pairs of unit vectors, so a positive J favours parallel spins. There are 3 couplings, out to 9.4 Å, which take in those of longer bonds. Of the couplings, 1 is too small to tell from none, and taken as none. The fit misses the energies by 0.05 meV per spin, where those energies span 3.0 meV per spin. So large a misfit could hide weak couplings that matter, so the results are rough.", "All of one atom's couplings add up to: Gd +1.87 meV. In such a sum each counts as positive where it favours this order. In the model, parallel spins lie 3.0 meV per spin above this order, with the structure held.", "In the model this order is stable against every small turn, so no spiral, canting or other order lies lower.", "In one direction its order has next to no stiffness, since its layers or chains are hardly coupled or since couplings cancel, and a lone layer or chain of such spins never quite orders. So the Monte Carlo's figure is only an estimate: the temperature at which the order spreads across the finite sample that was simulated, or across one of its layers. Whether and where the real crystal orders would depend on its anisotropy and on quantum fluctuations, which are left out. Couplings that oppose this order cancel 37% of those that favour it. The Monte Carlo's figure is sensitive to errors in that share.", "The magnons are from linear spin-wave theory without anisotropy. The lowest branch's long waves travel at up to 0.32 km/s. Another branch, with little or no gap, reaches 0.62 km/s, by the same theory in our own scripts. The second is taken as the magnons' speed.", "The remaining notes are on the crystal's structure and ground state.", "In r²SCAN+rVV10, a gap as narrow as this crystal's is often half the real one, or less."]}, "run_times": {"this_property": ["r²SCAN+rVV10 single point, 9 runs (24 atoms, spin-polarised): from 11 s to 23 s (both of those: 32 k-points) on 16 vCPUs (AMD EPYC), summing to 2.6 min.", "r²SCAN+rVV10 single point, 2 runs (12 atoms, 75 k-points, spin-polarised): 29 to 41 s each on 4 vCPUs (AMD EPYC).", "UppASD, classical Heisenberg Monte Carlo temperature scan with the model's ground state and spin waves (4 spins and 16 couplings per cell, supercells of some thousands of spins): 20 s on 16 vCPUs (Intel Xeon).", "Together these used 52 vCPU-minutes."]}}